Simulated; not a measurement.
{"formula": "C9H13N3O3", "space_group": "P-1", "property": "spin–orbit splittings at the band edges", "method": {"name": "r²SCAN with spin–orbit coupling", "program": "dft", "known_error": "In our tests on 11 semiconductors with no atom heavier than tellurium, r²SCAN's split-off energies were typically 5% under the measured ones (in Carrier and Wei, arXiv:cond-mat/0403409), while its gaps are usually too narrow, and its spin splittings have had only one test against measurement (Sakano et al., arXiv:1205.3005)."}, "notes": ["The bands, and so the gap, were made self-consistent with spin–orbit coupling, with no atom moved.", "The crystal has an inversion, which with time reversal keeps every level twofold, so no band's spins are split.", "Coordinates of k are in the reciprocal axes of the conventional cell.", "The remaining notes are on the crystal's structure and ground state.", "In a crystal of molecules, the gap in r²SCAN+rVV10 was typically 35 to 45% narrower than by G₀W₀ in our tests."], "caution": "The crystal's structure or ground state is in some doubt; see the notes after the results.", "values": {"r²SCAN_gap_without_the_coupling_eV": 2.55, "r²SCAN_gap_with_the_coupling_eV": 2.55, "valence_top_at": "zone-boundary point k = (0.5, 0.5, 0)", "conduction_bottom_at": "near k = (−0.25, 0.46, 0.5)", "valence_spin_splitting_meV": 0, "valence_spin_splitting_coefficient_α_eV_Å": 0, "conduction_spin_splitting_meV": 0, "conduction_spin_splitting_coefficient_α_eV_Å": 0}, "structure": {"cell": {"a": 5.023, "b": 5.194, "c": 18.216, "alpha": 88.01, "beta": 87.61, "gamma": 84.07}, "sites": [["C", "2i", 0.0507, 0.1969, 0.0829], ["C", "2i", 0.1662, 0.1555, 0.4112], ["C", "2i", 0.2313, 0.2101, 0.3306], ["C", "2i", 0.2033, 0.257, 0.1437], ["C", "2i", 0.1074, 0.432, 0.6672], ["C", "2i", 0.2581, 0.5667, 0.2412], ["C", "2i", 0.1665, 0.6441, 0.9368], ["C", "2i", 0.1651, 0.4946, 0.5867], ["C", "2i", 0.2365, 0.4161, 0.8963], ["H", "2i", 0.1109, 0.0958, 0.2973], ["H", "2i", 0.1179, 0.0215, 0.0543], ["H", "2i", 0.1983, 0.9485, 0.4245], ["H", "2i", 0.0452, 0.3836, 0.5527], ["H", "2i", 0.234, 0.7767, 0.2355], ["H", "2i", 0.2963, 0.2563, 0.4451], ["H", "2i", 0.15, 0.224, 0.6786], ["H", "2i", 0.2889, 0.6824, 0.9822], ["H", "2i", 0.2409, 0.5332, 0.7], ["H", "2i", 0.4427, 0.1511, 0.3178], ["H", "2i", 0.4662, 0.4934, 0.2309], ["H", "2i", 0.3774, 0.445, 0.5729], ["H", "2i", 0.5112, 0.8941, 0.118], ["O", "2i", 0.1078, 0.7645, 0.5704], ["O", "2i", 0.4109, 0.123, 0.1647], ["O", "2i", 0.4466, 0.2574, 0.9169], ["N", "2i", 0.1096, 0.4777, 0.1793], ["N", "2i", 0.1729, 0.4865, 0.3136], ["N", "2i", 0.1026, 0.3566, 0.8403]], "relaxed_in": "r²SCAN+rVV10", "starting_structure": "a measured one from the Crystallography Open Database"}, "ground_state": {"method": "r²SCAN+rVV10", "program": "dft", "energy_above_hull_meV_per_atom": 246, "magnetic_order": "none"}, "notes_on_the_results": {"notes": ["Without the coupling, neither edge is a threefold level that lies clear of the other bands, so no split-off energy is given.", "The remaining notes are on the crystal's structure and ground state.", "The crystal's relaxation moved far from the starting structure.", "Its volume ends 8% smaller than in the measured structure from which it began. The calculation leaves out thermal and zero-point expansion."]}, "run_times": {"this_property": ["r²SCAN single point, 2 runs (56 atoms): 6 s (24 k-points) and 13 s (80 k-points) on 16 vCPUs (AMD EPYC).", "r²SCAN single point with band energies, 2 runs (56 atoms, 24 k-points): 7 s (bands at 22 k-points) and 16 s (bands at 68 k-points) on 16 vCPUs (AMD EPYC).", "r²SCAN+SOC single point with band energies (56 atoms, 24 k-points, with a search for the band edges over many further k-points): 37 s on 16 vCPUs (AMD EPYC).", "Together these used 21 vCPU-minutes."]}}